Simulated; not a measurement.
{"formula": "ZnSnP2", "space_group": "P-4m2", "property": "Pockels effect", "method": {"name": "r²SCAN perturbation theory for χ⁽²⁾, the Raman tensors, the Born charges and the vibrations at Γ, in a clamped cell at 0 K and at low optical frequency", "program": "The DFT code, with our own scripts for combining those by Veithen, Gonze and Ghosez's formula", "known_error": "In our tests on three crystals whose gaps in r²SCAN are under 1.5 eV, CdSe's r was 0.9 times the measured one, GaAs's 1.4 times, and CuCl's had the wrong sign."}, "notes": ["r is in Voigt's notation, with x, y and z along a, b and c. Symmetry gives the entries that aren't listed, and all change sign in the inverted crystal.", "Each largest value is over all polarisations of the light and directions of the field. The field's sense, which isn't given, is the one that makes r positive, and its parts' signs follow that.", "A field E changes the refractive index n by −n³rE/2.", "The values leave out spin–orbit coupling."], "structure": {"cell": {"a": 4.004, "c": 5.634}, "sites": [["Zn", "1a", 0, 0, 0], ["Sn", "1c", 0.5, 0.5, 0.5], ["P", "2g", 0, 0.5, 0.2269]], "relaxed_in": "r²SCAN", "starting_structure": "a calculated one from the Alexandria database"}, "values": {"largest_r_pm_per_V": 2.9, "largest_n3r_pm_per_V": 101, "largest_n3r_over_the_permittivity_along_the_field_pm_per_V": 7.82, "of_the_largest_r": {"light_polarised": "at θ = 53° from z and φ = 0° from x", "field": "at θ = 59° from z and φ = 0° from x", "electrons_part_pm_per_V": 3.75, "ions_part_pm_per_V": -0.85, "clamped_permittivity_along_the_field": 12.9, "vibrations_that_give_most": [{"frequency_cm-1": 329, "part_pm_per_V": -0.75, "kinetic_energy": "85% on P and 15% on Sn"}, {"frequency_cm-1": 325, "part_pm_per_V": -0.25, "kinetic_energy": "73% on P and 24% on Sn"}, {"frequency_cm-1": 85, "part_pm_per_V": 0.21, "kinetic_energy": "48% on Zn, 34% on Sn and 18% on P"}]}, "r_pm_per_V": {"r51": 2.57, "r13": 2.37}, "electrons_parts_pm_per_V": {"r51": 3.24, "r13": 3.29}, "ions_parts_pm_per_V": {"r51": -0.66, "r13": -0.92}, "refractive_indices_for_light_polarised": {"across c": 3.256, "along c": 3.283}}, "ground_state": {"method": "r²SCAN", "program": "dft", "energy_above_hull_meV_per_atom": 0, "magnetic_order": "none"}, "notes_on_the_results": {"notes": ["The electrons' response keeps r²SCAN's own gap, which is about 0.9 eV on its k-mesh, though a mesh can miss the band edges. The cell is clamped, as above its acoustic resonances, so the part that a piezoelectric strain adds is left out.", "The product n³r is largest for about the same light and field as r.", "The ratio of n³r to the clamped permittivity along the field is largest for about the same light and field as r.", "The remaining notes are on the crystal's structure and ground state.", "At its size, the gap in r²SCAN is typically 20 to 40% too narrow, by our tests, and can be under half the real one."]}, "run_times": {"this_property": ["r²SCAN DFPT Raman tensors and χ⁽²⁾ with their ground state (4 atoms, 144 k-points, 2,475-point k-mesh for the density and further k-points of its own for the field's response): 2.2 min on 16 vCPUs (AMD EPYC).", "r²SCAN DFPT Γ-point phonons, permittivity and Born charges with their ground state (4 atoms, 256 k-points, further k-points of its own for the field's response): 64 s on 4 vCPUs (AMD EPYC).", "Together these used 40 vCPU-minutes."]}}